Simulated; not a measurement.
{"formula": "Hf2TiTe6", "space_group": "C2/m", "property": "band gap", "method": {"name": "HSE06, without phonons or spin–orbit coupling, but for the values that name the coupling", "program": "dft", "known_error": "In our tests HSE06 closed several narrow gaps, of up to 0.3 eV, and an optical one of 0.75 eV. A zero can also be false where the real crystal has a lower symmetry."}, "notes": ["The calculation keeps the crystal's symmetry, so it could miss a gap that needs orbitals or charges to order, or atoms to pair."], "structure": {"cell": {"a": 17.838, "b": 3.907, "c": 8.306, "beta": 107.97}, "sites": [["Hf", "4i", 0.3347, 0, 0.6688], ["Ti", "2a", 0, 0, 0], ["Te", "4i", 0.1642, 0, 0.0782], ["Te", "4i", 0.1649, 0, 0.5851], ["Te", "4i", 0.5025, 0, 0.7605]], "relaxed_in": "r²SCAN+rVV10", "starting_structure": "a calculated one from the Alexandria database"}, "values": {"band_gap_eV": 0.0, "band_gap_with_spin_orbit_eV": 0.0}, "ground_state": {"method": "r²SCAN+rVV10", "program": "dft", "energy_above_hull_meV_per_atom": 21, "band_gap_eV": 0.0, "band_gap_with_spin_orbit_eV": 0.0, "magnetic_order": "none"}, "notes_on_the_results": {"notes": ["The valence and conduction bands overlap, by at least 0.33 eV.", "When HSE06 is made self-consistent with spin–orbit coupling, any gap is still under 0.05 eV."]}, "run_times": {"this_property": ["HSE06 single point with band energies (9 atoms, 80 k-points, bands at 8 k-points): 69 s on 16 vCPUs (Intel Xeon).", "HSE06 single point (9 atoms, 80 k-points): 25 s on 16 vCPUs (AMD EPYC).", "HSE06+SOC single point with band energies (9 atoms, 80 k-points, bands at 3 k-points): 2.8 min on 32 vCPUs (AMD EPYC).", "Together these used 1.9 vCPU-hours."]}}